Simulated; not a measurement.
{"formula": "YAsP4", "space_group": "P2_1/m", "property": "effective masses", "method": {"name": "r²SCAN without spin–orbit coupling or phonons, as the bare bands' conductivity masses, averaged over each edge's carriers at 300 K", "program": "The DFT code and BoltzTraP2 26.3.1"}, "notes": ["A carrier's mass is the harmonic mean over directions.", "The distance to the next band is the least at one k-point, among the states within 0.1 eV of the edge.", "Coordinates of k are in the reciprocal axes of the conventional cell."], "caution": "Some of these results are doubtful; see the notes after them.", "structure": {"cell": {"a": 5.004, "b": 9.553, "c": 5.418, "beta": 101.84}, "sites": [["Y", "2e", 0.014, 0.25, 0.1562], ["As", "2e", 0.7368, 0.25, 0.6109], ["P", "4f", 0.2887, 0.0255, 0.9042], ["P", "4f", 0.3827, 0.0886, 0.5481]], "relaxed_in": "r²SCAN", "starting_structure": "a calculated one, made by putting other elements into a structure from the Materials Project or the Crystallography Open Database and relaxing it with the learned potential PET-OMat"}, "values": {"electron_mass_mₑ": 0.47, "electron_masses_by_direction_mₑ": {"at 15° from the normal to the bc plane": 0.33, "at 15° from c": 0.42, "along b": 1.0}, "electron_density_of_states_mass_mₑ": 0.67, "effective_density_of_conduction_states_at_300_K_per_cm3": 1.4e+19, "conduction_bottom_at": "near k = (0, 0.09, 0.5)", "distance_to_the_next_conduction_band_eV": 0.8, "hole_mass_mₑ": 0.95, "hole_masses_by_direction_mₑ": {"at 19° from a": 0.61, "along b": 1.1, "at 19° from the normal to the ab plane": 1.6}, "hole_density_of_states_mass_mₑ": 0.93, "effective_density_of_valence_states_at_300_K_per_cm3": 2.2e+19, "valence_top_at": "zone-boundary point k = (0.5, 0, 0)", "distance_to_the_next_valence_band_eV": 0.11}, "ground_state": {"method": "r²SCAN", "program": "dft", "energy_above_hull_meV_per_atom": 15, "magnetic_order": "none"}, "notes_on_the_results": {"notes": ["The gap of these bands, 0.44 eV, is well under HSE06's with spin–orbit coupling, 0.79, so their edges may be other states than the real ones, or have other shapes.", "The remaining notes are on the crystal's structure and ground state.", "In r²SCAN, a gap as narrow as this crystal's is often half the real one, or less."], "on_the_method": {"known_error": "These bands' gap is far from HSE06's, which our tests don't cover, and a light band's mass can then be off by a factor of two or more."}}, "run_times": {"this_property": ["r²SCAN single point with band energies, 6 runs (12 atoms, 108 k-points): from 7 s (bands at 75 k-points) to 16 s (bands at 291 k-points) on 16 vCPUs (AMD EPYC), summing to 73 s.", "BoltzTraP2, band interpolation and Boltzmann transport (12 atoms, 3 bands, 660 irreducible k-points): 30 s on 4 vCPUs (AMD EPYC).", "Together these used 21 vCPU-minutes."]}}